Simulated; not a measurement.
{"formula": "Be5Te3Se2", "space_group": "I-4m2", "property": "point defect", "of": {"defect": "Te vacancy", "site": ["Te", "4f", 0, 0.5, 0.6437]}, "method": {"name": "r²SCAN supercell at one k-point, searched from several starting structures in PBEsol, corrected for its size, and set against HSE06's band edges", "program": "VASP 6.6.1, with our DFT code for the band edges and the permittivity, and pydefect 0.10.1 for the correction", "known_error": "Seven anion vacancies' levels were 0.6 eV from measured ones on average; formation energies were 0.5 eV off for Schottky and Frenkel pairs, nearly all in halides, and a like calculation of neutral oxygen vacancies was 0.8 eV off."}, "notes": ["The remaining notes are on the crystal's structure and ground state.", "The gap in r²SCAN is typically 20 to 30% too narrow, by our tests.", "With spin–orbit coupling a gap in r²SCAN is usually too narrow, so it needn't be nearer the real one than the gap without."], "caution": "Some of these results are doubtful; see the notes after them.", "structure": {"cell": {"a": 3.871, "c": 27.197}, "sites": [["Be", "2a", 0, 0, 0], ["Be", "4e", 0, 0, 0.1968], ["Be", "4e", 0, 0, 0.4098], ["Te", "2c", 0, 0.5, 0.25], ["Te", "4f", 0, 0.5, 0.6437], ["Se", "4f", 0, 0.5, 0.0451]], "relaxed_in": "r²SCAN", "starting_structure": "a calculated one, made by putting other elements into a structure from the Materials Project or the Crystallography Open Database and relaxing it with the learned potential PET-OMat"}, "values": {"host_band_gap_eV": 2.66, "stable_charges": [2, 1, 0, -1, -2], "transition_levels": [{"charges": "+2/+1", "above_valence_band_eV": 1.14, "below_conduction_band_eV": 1.52}, {"charges": "+1/0", "above_valence_band_eV": 1.28, "below_conduction_band_eV": 1.38}, {"charges": "0/-1", "above_valence_band_eV": 2.41, "below_conduction_band_eV": 0.25}, {"charges": "-1/-2", "above_valence_band_eV": 2.44, "below_conduction_band_eV": 0.22}], "formation_energy_with_fermi_level_at_valence_band_top_eV": {"+2": 1.08, "+1": 2.22, "0": 3.5, "-1": 5.91, "-2": 8.34, "-3": 11.88}, "formation_energy_with_fermi_level_in_mid_gap_eV": 3.5, "growth_for_these_energies": {"favours_the_defect": "most", "chemical_potentials_from_elements_at_0_K_eV": {"Te": -0.93}, "in_equilibrium_with": ["the phases into which the crystal would decompose, in its place", "elemental Be", "solid BeTe from the Materials Project"]}, "opposite_growth": {"chemical_potentials_from_elements_at_0_K_eV": {"Te": 0.0}, "in_equilibrium_with": ["the phases into which the crystal would decompose, in its place", "elemental Te"], "adds_to_formation_energy_eV": 0.93}, "unpaired_electrons": {"+2": 0, "+1": 1, "0": 0, "-1": 1, "-2": 0}, "capture_of_a_carrier": {"charge_before": 1, "captures": "electron", "zero_phonon_line_eV": 1.38, "relaxation_energy_eV": 0.58, "mean_phonon_energy_meV": 27, "huang_rhys_factor": 21.0, "classical_barrier_to_nonradiative_capture_eV": 0.28, "emission_peak_if_radiative_eV": 0.8, "emission_width_at_300_K_eV": 0.43}}, "ground_state": {"method": "r²SCAN", "program": "our DFT code", "energy_above_hull_meV_per_atom": 34, "magnetic_order": "none"}, "notes_on_the_results": {"notes": ["Charges from +2 to −4 were calculated, in a supercell of 90 atoms whose images lie 11.6 Å apart. There, at one mean-value k-point, away from Γ, VASP relaxed 19 defect structures with PBEsol, and then, with r²SCAN, the best at each charge that the defect held. A relaxation stops, often at its first step in the second functional, once it is predicted to gain under 4 meV more in the first or 8 meV in the second, and that gain is counted. One that runs out of steps may have up to 50 meV left. The size correction (after Kumagai and Oba) uses a static permittivity of 8.0 to 8.2 by axis. Of two sites it is on the one that is lowest at a charge of +2, by 0.03 eV in PBEsol. Its other charges were started only there, and on another site its levels may differ.", "Aligned by the mean electrostatic potential, HSE06's valence-band top lies 0.30 eV below r²SCAN's, and its conduction-band bottom 0.03 eV above r²SCAN's, whose gap is 2.33 eV with the supercell's settings. These values leave out spin–orbit coupling, which narrows the ground state's gap by 0.27 eV. Unless it is said below, a deep level stays put while those edges move, so its depth changes by that edge's shift.", "At a charge of +2, its 4 nearest Be (at first 2.42 Å away) move about 0.5 Å outwards. At a charge of +1, with one unpaired electron and 70% of the atoms' spin on four Be, its 4 nearest Be (at first 2.42 Å away) move about 0.2 Å outwards. At a charge of 0, its 4 nearest Be (at first 2.42 Å away) move by 0.1 to 0.3 Å inwards. At a charge of −1, with one unpaired electron and 64% of the atoms' spin on four Be, its 4 nearest Be (at first 2.42 Å away) move about 0.5 Å inwards. At a charge of −2, its 4 nearest Be (at first 2.42 Å away) move about 0.5 Å inwards.", "These energies put the crystal 34 meV per atom above its competing phases of other formulas, so it is taken as level with them, which narrows the chemical potentials' range or fixes them.", "At a charge of +1 the defect can capture an electron from the conduction-band bottom, which frees 1.38 eV. The atoms then move, by 3.4 amu^½ Å in mass-weighted distance, and give 0.58 eV to phonons, so the emission peaks at 0.80 eV. Of that relaxation, 0.05 eV is the correction for the cell's size, mostly for the ions' polarisation beyond it. The motion and its forces are only those within the cell. By the forces that set off that motion, the phonons' mean energy is 27 meV, and so the Huang–Rhys factor is 21. That makes the band 0.30 eV wide at half its height in the cold, and 0.43 eV at 300 K. The two states' parabolas cross 0.28 eV up, which is the classical barrier to capture without light. Any error in HSE06's gap passes into these energies. Stiff modes rule the phonons' mean energy, so the Huang–Rhys factor is a lower bound. In our tests in GaN, this method's emission peaks were 0.15 to 0.9 eV too low.", "That near the conduction-band bottom, and at so high a charge, (−1/−2) may not lie in the gap at all, given the error of the correction for the cell's size.", "With the Fermi level at the valence-band top, the formation energy is 15.79 eV at a charge of −4. By these runs that charge is never stable, and in a larger cell the defect may not keep it.", "At a charge of −3, where it isn't stable, the last carriers may be the band's own, which only so small a cell holds near the defect. The size correction reaches 2.1 eV, so the energy at a charge of −3 is less sure. The charges +1 and −1 are stable by 0.07 eV at most, which is within this method's error, so they may not all be stable. HSE06 often makes so wide a gap too narrow, by a few tenths of an eV or, in the widest, by over 2 eV, so levels may lie further from one edge or both than is given, and one just inside the true gap may be missed. The edges' error also passes into the formation energies of charged states, and of those with a shallow or localised carrier."]}, "run_times": {"this_property": ["Our DFT code, r²SCAN single point (10 atoms, 49 k-points): 9 s on 4 vCPUs (AMD EPYC).", "Our DFT code, HSE06 single point with band energies (10 atoms, 49 k-points, bands at 3 k-points): 67 s on 16 vCPUs (AMD EPYC).", "Our DFT code, r²SCAN single point with band energies (10 atoms, 144 k-points, bands at 4 k-points): 11 s on 4 vCPUs (AMD EPYC).", "Our DFT code, r²SCAN DFPT Γ-point phonons, permittivity and Born charges with their ground state (10 atoms, 81 k-points, further k-points of its own for the field's response): 34 s on 16 vCPUs (AMD EPYC).", "pydefect, finite-size charge corrections, 23 runs: 2 to 3 s each on 4 vCPUs (AMD EPYC), summing to 59 s.", "Its runs, timed or not, include those on the perfect crystal, and any on an element, but not those behind its hull of competing phases."]}}